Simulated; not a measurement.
{"formula": "La2Cu3Zn", "space_group": "Fmmm", "property": "relaxed structure and formation energy", "method": {"name": "r²SCAN", "program": "dft", "known_error": "On alloys and other crystals with few anions or none in our tests, it missed measured formation enthalpies by 0.05 eV per atom and volumes by 1.5% on average. Its competing phases and elements may have used any of our builds. Put on one zero, their energies agreed within 0.13 meV per atom in nine of ten, but about one magnetic run in fifty ended in another state."}, "notes": ["A learned potential took the relaxation's first steps, and DFT finished it. No distortion of lower symmetry was looked for, except any that an order of spins or orbitals brings, so the crystal may be unstable against one.", "The hull is built from a list of measured and predicted phases of these elements, in the same method. Most of those were relaxed by a learned potential and then loosely by DFT, which in a few left the potential's cell as it was.", "In our tests the cohesive energies of 22 transition metals missed by 0.4 eV per atom on average, and a compound carries its elements' errors in proportion.", "The states at the Fermi level are averaged over about 0.1 eV.", "A label such as La1 counts that element's sites, in the structure's order.", "The formation energy is relative to double hcp La, fcc Cu and hcp Zn.", "Our list of phases has no other structure of this formula, so none was compared."], "values": {"formation_energy_eV_per_atom": -0.232, "energy_above_hull_meV_per_atom": 14, "cohesive_energy_eV_per_atom": 3.73, "band_gap_eV": 0.0, "states_at_fermi_level_per_eV_per_atom": 0.6, "unenhanced_sommerfeld_coefficient_mJ_per_K2_per_mol_of_atoms": 1.42, "density_g_per_cm3": 6.97, "volume_Å3_per_atom": 21.2, "magnetic_order": "none", "dimensions_of_bonding": 3, "is_polar": false, "nearest_neighbours_Å": {"Cu–Cu": 2.51, "Cu–Zn": 2.51, "La–Cu": 3.14}, "neighbours": {"La1": "8 Cu at 3.18 Å, 4 Zn at 3.18 Å and 2 La at 3.87 Å", "La2": "10 Cu (2 at 3.14, 4 at 3.15 and 4 at 3.20 Å), 2 Zn at 3.19 Å and 2 La at 3.78 and 3.96 Å", "Cu1": "2 Cu at 2.52 Å, 1 Zn at 2.53 Å and 6 La (2 at 3.14 and 4 at 3.18 Å)", "Cu2": "2 Cu at 2.51 and 2.52 Å, 1 Zn at 2.51 Å and 6 La (2 at 3.15, 2 at 3.18 and 2 at 3.20 Å)", "Zn": "3 Cu (2 at 2.51 and 1 at 2.53 Å) and 6 La (4 at 3.18 and 2 at 3.19 Å)"}, "lowest_mixture_of_other_formulas": [{"formula": "LaCu2", "space_group": "P6/mmm", "share_of_atoms": 0.75, "formation_energy_eV_per_atom": -0.195, "structure_is_from": "the Materials Project"}, {"formula": "LaZn2", "space_group": "Imma", "share_of_atoms": 0.25, "formation_energy_eV_per_atom": -0.4, "structure_is_from": "the Materials Project"}], "energy_above_that_mixture_meV_per_atom": 14}, "structure": {"cell": {"a": 7.734, "b": 8.72, "c": 15.088}, "sites": [["La", "8f", 0.25, 0.25, 0.25], ["La", "8g", 0.2443, 0, 0], ["Cu", "8i", 0, 0, 0.1662], ["Cu", "16m", 0, 0.2501, 0.0831], ["Zn", "8i", 0, 0, 0.3339]], "relaxed_in": "r²SCAN", "before_relaxation": {"source": "a calculated one from the Alexandria database", "space_group": "Fmmm", "cell": {"a": 7.68, "b": 8.831, "c": 15.209}, "sites": [["La", "8f", 0.25, 0.25, 0.25], ["La", "8g", 0.2446, 0, 0], ["Cu", "8i", 0, 0, 0.166], ["Cu", "16m", 0, 0.25, 0.083], ["Zn", "8i", 0, 0, 0.3335]]}}, "notes_on_the_results": {"notes": ["The relaxed crystal is itself among the listed phases, one from Alexandria.", "No lower state came from starting with parallel or opposed spins."]}, "run_times": {"relaxation_and_ground_state": ["The learned potential PET-MAD, first guess at the structure, which DFT may not use (12 atoms): 10 s on 4 vCPUs (AMD EPYC).", "r²SCAN single point, 7 runs (12 atoms): from 13 s (36 k-points, spin-polarised) to 32 s (128 k-points, spin-polarised, light settings) on 4 vCPUs (AMD EPYC), summing to 2.6 min.", "r²SCAN single point, 5 runs: from 12 s (12 atoms, 400 k-points) to 45 s (24 atoms, 72 k-points, spin-polarised, light settings) on 16 vCPUs (AMD EPYC), summing to 2.0 min.", "r²SCAN relaxation (12 atoms, 189 k-points, 4 steps): 11 s on 16 vCPUs (AMD EPYC).", "r²SCAN single point with band energies (12 atoms, 192 k-points, bands at 160 k-points): 22 s on 16 vCPUs (AMD EPYC).", "Together these used 51 vCPU-minutes."]}}